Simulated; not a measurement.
{"formula": "Sr5Sn2As6", "space_group": "Pbam", "property": "electric field gradients and quadrupole couplings", "method": {"name": "r²SCAN+rVV10", "program": "dft", "known_error": "In our tests on 74 crystals, 83 quadrupole couplings of various elements lay typically 10% from the measured ones, and within 25% four times in five, though small ones can be far off."}, "notes": ["The gradients are for atoms at rest. Vzz is the tensor's principal value of largest size. A coupling is the size of eQVzz/h, for the isotope's tabulated quadrupole moment Q (Stone, IAEA, INDC(NDS)-0833, 2021). A site's number counts its element's sites in the structure's order.", "Spin–orbit coupling is left out, which can move the gradients at and beside Sn. In our tests it moved some heavy elements' by next to nothing, and Bi's in Bi₂Se₃ by over half."], "caution": "Some of these results are doubtful; see the notes after them.", "values": {"sites": {"Sr1": {"Vzz_1e21_V_per_m2": 1.93, "asymmetry": 0.8, "isotope": "87Sr", "quadrupole_coupling_size_MHz": 14.2, "highest_NQR_line_MHz": 2.24}, "Sr2": {"Vzz_1e21_V_per_m2": -1.99, "asymmetry": 0.84, "isotope": "87Sr", "quadrupole_coupling_size_MHz": 14.7, "highest_NQR_line_MHz": 2.3}, "Sr3": {"Vzz_1e21_V_per_m2": 1.98, "asymmetry": 0.52, "isotope": "87Sr", "quadrupole_coupling_size_MHz": 14.6, "highest_NQR_line_MHz": 2.38}, "Sn": {"Vzz_1e21_V_per_m2": -4.9, "asymmetry": 0.55}, "As1": {"Vzz_1e21_V_per_m2": -24.3, "asymmetry": 0.6, "Vzz_axis": "at 88° to its shortest bond (to Sn)", "isotope": "75As", "quadrupole_coupling_size_MHz": 182, "highest_NQR_line_MHz": 96.5}, "As2": {"Vzz_1e21_V_per_m2": 24.6, "asymmetry": 0.09, "Vzz_axis": "towards a neighbouring Sn", "isotope": "75As", "quadrupole_coupling_size_MHz": 185, "highest_NQR_line_MHz": 92.6}, "As3": {"Vzz_1e21_V_per_m2": 23.5, "asymmetry": 0.13, "Vzz_axis": "towards a neighbouring Sn", "isotope": "75As", "quadrupole_coupling_size_MHz": 177, "highest_NQR_line_MHz": 88.5}}}, "structure": {"cell": {"a": 12.466, "b": 14.123, "c": 4.248}, "sites": [["Sr", "2a", 0, 0, 0], ["Sr", "4g", 0.1213, 0.2417, 0], ["Sr", "4g", 0.1293, 0.5681, 0], ["Sn", "4h", 0.2143, 0.8955, 0.5], ["As", "4g", 0.1315, 0.8039, 0], ["As", "4h", 0.0768, 0.397, 0.5], ["As", "4h", 0.1702, 0.0774, 0.5]], "relaxed_in": "r²SCAN+rVV10", "starting_structure": "a measured one from the Crystallography Open Database"}, "ground_state": {"method": "r²SCAN+rVV10", "program": "dft", "energy_above_hull_meV_per_atom": 0, "magnetic_order": "none"}, "notes_on_the_results": {"notes": ["By Löwdin's projections, As1's p orbital along the axis of Vzz holds 1.52 electrons, and the two across it 1.14 each on average; As2's p orbital along the axis of Vzz holds 1.05 electrons, and the two across it 1.44 each on average; As3's p orbital along the axis of Vzz holds 1.07 electrons, and the two across it 1.45 each on average. These counts move charge from anions to cations, so they compare only between sites with like neighbours, and to about 0.03 electron. In our tests such counts followed large changes of a gradient, but not always those of about 10%.", "Where the asymmetry is near 1, Vzz's sign and axis say little.", "The remaining notes are on the crystal's structure and ground state.", "In r²SCAN+rVV10, a gap as narrow as this crystal's is often half the real one, or less."]}, "run_times": {"this_property": ["r²SCAN+rVV10 single point with electric field gradients (26 atoms, 81 k-points): 20 s on 16 vCPUs (AMD EPYC).", "r²SCAN+rVV10 single point (26 atoms, 81 k-points): 36 s on 16 vCPUs (AMD EPYC).", "Together these used 15 vCPU-minutes."]}}